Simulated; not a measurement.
{"formula": "La2CuO4", "space_group": "I4/mmm", "property": "a calculation that gave no result", "of": {"calculation": "the phonons' Boltzmann equation", "settings": {"functional": "r2SCAN", "temperature": 300, "grain": 100}}, "method": {"name": "the phonons' Boltzmann equation, for the crystal as relaxed in r²SCAN", "program": "dft"}, "notes": ["The remaining notes are on the crystal's structure and ground state.", "r²SCAN can choose the wrong magnetic order, or give one to a crystal that really has none."], "caution": "The crystal's structure or ground state is in some doubt; see the notes after the results.", "structure": {"cell": {"a": 3.991, "c": 12.625}, "sites": [["La", "4e", 0, 0, 0.3515], ["Cu", "2a", 0, 0, 0], ["O", "4c", 0, 0.5, 0], ["O", "4d", 0, 0.5, 0.25]], "relaxed_in": "r²SCAN", "starting_structure": "a calculated one from the Materials Project"}, "ground_state": {"method": "r²SCAN", "program": "dft", "energy_above_hull_meV_per_atom": 0, "magnetic_order": "antiferromagnetic"}, "notes_on_the_results": {"notes": ["The conductivity isn't settled, since in 1 of the first 2 pairs of displaced supercells the electrons settled with other magnetic moments than the crystal's at rest.", "The remaining notes are on the crystal's structure and ground state.", "Without a U, the gap in r²SCAN of a compound with moments on an open d shell can be several times too narrow."]}, "run_times": {"this_calculation": ["Drawing of randomly displaced supercells: 1 s on 4 vCPUs (AMD EPYC).", "r²SCAN single point, 4 runs (spin-polarised): from 35 s (42 atoms, 2×2×2 k-mesh) to 81 s (70 atoms, 9 k-points) on 16 vCPUs, summing to 4.4 min.", "Together these used 71 vCPU-minutes."]}}